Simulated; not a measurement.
{"formula": "Ba2CaCoV2F14", "space_group": "C2/c", "property": "magnetic ground state among collinear orders", "method": {"name": "r²SCAN+U (U = 2.3 eV on Co and 1 eV on V)", "program": "dft", "known_error": "On oxides and halides with a U in our tests, it told rightly whether a magnet has a net moment or is an antiferromagnet in 158 of 184, missed measured ordered moments by 0.3 μB on average, and gave an order to 10 of 11 that really have none. Its competing phases and elements may have used one too. Put on one zero, their energies agreed within 0.13 meV per atom in nine of ten, but about one magnetic run in fifty ended in another state."}, "notes": ["The moments are spins alone, and a site's is that within a sphere whose radius is about 0.4 of its atom's shortest bond.", "A label such as F2 counts that element's sites, in the structure's order.", "In our tests on five chlorides and bromides, the gap in r²SCAN with a U was up to 1.5 eV too narrow. We have tested no fluoride, whose gap may be several eV too narrow."], "caution": "Some of these results are doubtful; see the notes after them.", "values": {"magnetic_order": "antiferromagnetic", "kind_of_order_is_decided_in_this_method": true, "net_moment_μB_per_formula_unit": 0.0, "site_moments_μB": {"Co": [2.62, -2.62], "V": [1.51, -1.51], "F2": [0.03, -0.03]}, "list_of_orders": [{"order": "the ground state's order (spins opposed in half of the Co–V pairs at 3.66 Å, all of the V–V pairs at 4.90 Å and half of the Co–V pairs at 5.50 Å)", "energy_meV_per_magnetic_atom": -4.3}, {"order": "spins opposed in half of the Co–V pairs at 3.66 Å, none of the V–V pairs at 4.90 Å and half of the Co–V pairs at 5.50 Å", "energy_meV_per_magnetic_atom": -4.3}, {"order": "spins opposed in all of the Co–V pairs at 3.66 Å, all of the V–V pairs at 4.90 Å and none of the Co–V pairs at 5.50 Å", "energy_meV_per_magnetic_atom": -2.7}, {"order": "Co opposed to V (spins opposed in all of the Co–V pairs at 3.66 Å, none of the V–V pairs at 4.90 Å and all of the Co–V pairs at 5.50 Å)", "energy_meV_per_magnetic_atom": -2.7}, {"order": "parallel spins", "energy_meV_per_magnetic_atom": 0}]}, "structure": {"cell": {"a": 13.726, "b": 5.357, "c": 14.858, "beta": 91.6}, "sites": [["Ba", "8f", 0.1916, 0.4565, 0.1198], ["Ca", "4e", 0, 0.943, 0.25], ["Co", "4a", 0, 0, 0], ["V", "8f", 0.1187, 0.4983, 0.3764], ["F", "8f", 0.0108, 0.41, 0.6579], ["F", "8f", 0.0567, 0.0874, 0.1206], ["F", "8f", 0.0838, 0.308, 0.4858], ["F", "8f", 0.1238, 0.2046, 0.9529], ["F", "8f", 0.1264, 0.2185, 0.2976], ["F", "8f", 0.1613, 0.2827, 0.7758], ["F", "8f", 0.2498, 0.45, 0.4165]], "relaxed_in": "r²SCAN+U (U = 2.3 eV on Co and 1 eV on V)", "starting_structure": "a calculated one from the Materials Project"}, "ground_state": {"method": "r²SCAN+U", "program": "dft", "energy_above_hull_meV_per_atom": 0}, "notes_on_the_results": {"notes": ["By their coarse meshes of k-points, the list's energies can be several meV off.", "Spins are opposed in half of the Co–V pairs at 3.66 Å and in all of the V–V pairs at 4.90 Å.", "This is the lowest state found from 22 collinear starts. The list's distances and energies, per Co or V atom, are from rougher runs with fewer k-points, on the structure relaxed from parallel spins. With the full k-points, and relaxed only where that promised a gain, this state lies 4.3 meV per Co or V atom below parallel spins. Relaxing this order promised next to no gain, so its structure is the one to which the parallel start relaxed. The list leaves out further states, from −2.7 up.", "The electrons with a U may settle in several states, and this is the lowest that a search found in this cell."]}}